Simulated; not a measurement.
{"formula": "Pa6NpN12", "space_group": "R-3", "property": "lattice thermal conductivity", "of": {"temperature_K": 600}, "method": {"name": "the phonons' Boltzmann equation with three-phonon, four-phonon and isotope scattering but none by spins, and wave-like tunnelling between branches, on forces from r²SCAN", "program": "The DFT code, phono3py 4.13 and FourPhonon 1.3, with our own scripts for the force constants", "known_error": "In our test of r²SCAN near 300 K on 44 crystals that are bonded in three dimensions, it lay typically 13% above single crystals' measured values and 50% above polycrystals', and one in ten was off by a factor of 2. None of those was a metal or a magnet, or held hydrogen."}, "notes": ["The crystal is taken as perfectly ordered, and any mixing of its elements on one kind of site, as in a solid solution, would usually lower the conductivity, and greatly if their masses differ widely.", "The conductivity is a mean over directions, for the perfect lattice as it is at 0 K, whether or not that survives to this temperature.", "The force constants were fitted to the forces in 38 randomly displaced supercells, with Born charges found by perturbation theory with PBEsol+U, on the crystal as relaxed in that, with a U of 4 eV on Np.", "The forces are those of the antiferromagnetic state that was calculated, at 0 K. Heat that the spins carry is left out, and so is their scattering of phonons. That scattering would lower the lattice's part, above all where the spins are disordered. In our test at 300 K, MnF₂, MnO and MnTe, and NiO and Fe₂O₃ with a U, came out at 0.7 to 1.4 times their measured conductivities, but Cr₂O₃ at 3.4 times.", "The strongest bonds set the cubic forces' share, which says little of a loosely held atom.", "The carriers' medians are weighted by the heat that each mode carries, and that of the free path needn't be the product of the other two. These medians follow whichever modes still carry the heat, so more scattering can raise them.", "Branches are counted from the lowest at each wavevector.", "The phonons' mesh has 375 wavevectors, and a listed mode's share of the heat is that of all its equivalent wavevectors together. The modes nearest Γ also stand for the longer waves that the mesh misses, so their shares, and those of the lowest frequencies, depend on the mesh.", "Tunnelling between branches is in the conductivity, and is left out of the shares of the heat and of the medians.", "The heat capacity and the diffusivity too are the vibrations' alone.", "Pa and Np are each taken as one isotope, and the defects that radioactive decay leaves in a real crystal, which lower its conductivity, are left out.", "Wavevectors q are in the reciprocal axes of the conventional cell.", "The vibrations are calculated without spin–orbit coupling, which can shift them with such heavy atoms.", "We haven't tested the vibrations of any compound of Np, Pu, Am or Cm against measurement.", "The remaining notes are on the crystal's structure and ground state.", "Few compounds of Pa have been made, so a missing competing phase is likelier than usual.", "A partly filled 5f shell has several states in r²SCAN, and a calculation can end in one that is up to 0.1 eV per atom above the lowest, with another gap and another ranking of the magnetic orders.", "The ground state's moments on neptunium are the spins alone, without the orbital moments that spin–orbit coupling brings. The real moments on neptunium, and their order, may be quite different, or they may vanish.", "r²SCAN puts the filled 5f levels of neptunium too high and the empty ones too low, so the real gap may be much wider than r²SCAN's.", "With spin–orbit coupling a gap in r²SCAN is usually too narrow, so it needn't be nearer the real one than the gap without.", "r²SCAN can choose the wrong magnetic order, or give one to a crystal that really has none."], "caution": "The crystal's structure or ground state is in some doubt; see the notes after the results.", "structure": {"cell": {"a": 10.048, "c": 9.432}, "sites": [["Pa", "18f", 0.0477, 0.2558, 0.6558], ["Np", "3a", 0, 0, 0], ["N", "18f", 0.0329, 0.2252, 0.4005], ["N", "18f", 0.0401, 0.2075, 0.895]], "relaxed_in": "r²SCAN", "starting_structure": "a calculated one from the Alexandria database"}, "values": {"conductivity_W_per_m_K": 4.6, "conductivity_by_axis_W_per_m_K": {"a": 4.5, "b": 4.5, "c": 4.9}, "isotopically_pure_conductivity_W_per_m_K": 4.6, "conductivity_in_100_nm_grains_W_per_m_K": 3.4, "conductivity_by_axis_within_one_100_nm_grain_W_per_m_K": {"a": 3.3, "b": 3.3, "c": 3.6}, "frequency_below_which_heat_is_carried_in_100_nm_grains_cm-1": {"50%": 68, "90%": 183}, "percent_of_heat_by_the_lowest_three_branches_in_100_nm_grains": 70, "lattice_thermal_diffusivity_mm2_per_s": 1.7, "isochoric_heat_capacity_MJ_per_m3_K": 2.69, "heat_carriers": {"median_free_path_nm": 32, "median_speed_km_per_s": 2.9, "median_lifetime_ps": 11, "percent_of_heat_capacity_that_carries_half_the_heat": 0.77}, "frequency_below_which_heat_is_carried_cm-1": {"50%": 58, "90%": 142}, "percent_of_heat_by_frequency_cm-1": {"0 to 50": 42, "50 to 100": 39, "100 to 150": 9, "150 to 200": 2, "200 to 250": 0, "250 to 300": 1, "300 to 350": 1, "over 350": 5}, "percent_of_heat_by_branch": {"1": 28, "2": 28, "3": 23, "4": 2, "5": 2, "6": 1, "7 to 57": 16}, "modes_that_carry_the_most_heat": [{"branch": 3, "at": "q = (1/5, 0, 0)", "equivalent_wavevectors": 6, "frequency_cm-1": 42, "speed_km_per_s": 5.3, "lifetime_ps": 18, "percent_of_heat": 5.6}, {"branch": 2, "at": "q = (1/5, 0, 0)", "equivalent_wavevectors": 6, "frequency_cm-1": 23, "speed_km_per_s": 3.0, "lifetime_ps": 55, "percent_of_heat": 5.4}, {"branch": 1, "at": "q = (1/5, 0, 0)", "equivalent_wavevectors": 6, "frequency_cm-1": 22, "speed_km_per_s": 2.9, "lifetime_ps": 41, "percent_of_heat": 3.8}, {"branch": 3, "at": "q = (0, 1/5, 1/5)", "equivalent_wavevectors": 6, "frequency_cm-1": 58, "speed_km_per_s": 5.3, "lifetime_ps": 14, "percent_of_heat": 3.8}, {"branch": 1, "at": "q = (1/5, 0, 1/5)", "equivalent_wavevectors": 6, "frequency_cm-1": 32, "speed_km_per_s": 3.0, "lifetime_ps": 36, "percent_of_heat": 3.0}, {"branch": 3, "at": "q = (1/5, 0, 1/5)", "equivalent_wavevectors": 6, "frequency_cm-1": 56, "speed_km_per_s": 5.1, "lifetime_ps": 12, "percent_of_heat": 2.9}, {"branch": 3, "at": "q = (0, 0, 1/5)", "equivalent_wavevectors": 2, "frequency_cm-1": 40, "speed_km_per_s": 5.6, "lifetime_ps": 20, "percent_of_heat": 2.3}, {"branch": 2, "at": "q = (0, 0, 1/5)", "equivalent_wavevectors": 2, "frequency_cm-1": 21, "speed_km_per_s": 2.9, "lifetime_ps": 65, "percent_of_heat": 2.0}], "heat_capacity_weighted_anharmonic_linewidth_percent_of_frequency": 3.4, "cubic_forces_at_classical_thermal_displacements_percent_of_harmonic": 15, "four_phonon_percent_of_heat_carrying_phonons_scattering": 6, "tunnelling_percent_of_conductivity": 15}, "ground_state": {"method": "r²SCAN", "program": "dft", "energy_above_hull_meV_per_atom": 0, "magnetic_order": "antiferromagnetic"}, "notes_on_the_results": {"notes": ["The conductivity would be 5% higher without four-phonon scattering, and unchanged in the relaxation-time approximation.", "Our own correction for the longest sound waves, which phono3py's mesh samples poorly, gives 13% of the conductivity.", "The grains' walls are taken to scatter every phonon. The conductivity in grains includes 0.70 W/(m K) of tunnelling, which was calculated again with the walls' scattering added to the modes' widths. The values by axis within one grain include tunnelling.", "Tunnelling isn't calculated again for the mean values without four-phonon scattering and with one isotope of each element, but is held at 0.70 W/(m K).", "By the fitted force constants, the lowest optical mode at Γ is 102 cm⁻¹, with 98% of its kinetic energy on Pa; and the lowest mode of the waves that double the cell, at q = (1/2, 0, 1/2), is 70 cm⁻¹, with 70% of its kinetic energy on Pa and 23% on Np. A mode can be low because its atoms are heavy, so these shares needn't show which atom is held most loosely.", "A separate calculation of its harmonic spectrum, by frozen waves, found no imaginary mode at its own wavevectors.", "The remaining notes are on the crystal's structure and ground state.", "The ground state's band edges weren't searched for again with spin–orbit coupling, so its gap with that may be too wide."]}, "run_times": {"this_property": ["Drawing of randomly displaced supercells: 3 s on 4 vCPUs (AMD EPYC).", "r²SCAN single point, 40 runs (spin-polarised): from 5.0 min (152 atoms, 2 k-points) to 56 min (190 atoms, 4 k-points) on 16 vCPUs (Intel Xeon), summing to 11 h.", "r²SCAN single point, 2 runs (190 atoms, 2×2×2 k-mesh, spin-polarised): 34 to 40 min each on 32 vCPUs (Intel Xeon).", "PBEsol+U single point, 3 runs (38 atoms, spin-polarised): from 16 s (3×3×3 k-mesh) to 61 s (80 k-points) on 16 vCPUs, summing to 1.8 min.", "PBEsol+U search for the lowest filling of the orbitals (38 atoms, 9 k-points, spin-polarised, light settings): 81 s on 4 vCPUs (Intel Xeon).", "PBEsol+U relaxation (38 atoms, 3×3×3 k-mesh, spin-polarised, 9 steps): 2.6 min on 16 vCPUs (Intel Xeon).", "PBEsol+U single point with band energies, 3 runs (38 atoms, 80 k-points, spin-polarised): from 67 s (bands at 15 k-points) to 2.3 min (bands at 60 k-points) on 16 vCPUs (Intel Xeon), summing to 5.5 min.", "PBEsol+U DFPT permittivity and Born charges with their ground state (38 atoms, 32 k-points, 144-point k-mesh for the field's response in a reduced basis, spin-polarised): 11 min on 32 vCPUs (Intel Xeon).", "phono3py and FourPhonon, phonon Boltzmann transport with three-phonon scattering and randomly sampled four-phonon processes, after a fit of force constants to given forces (19 atoms, 375 three-phonon q-points): 3.4 min on 16 vCPUs (AMD EPYC).", "Together these used 218 vCPU-hours."]}}